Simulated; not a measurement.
{"formula": "Cs2Ho2PuS6", "space_group": "C2/m", "property": "effective masses", "method": {"name": "r²SCAN+rVV10 without spin–orbit coupling or phonons, as the bare bands' conductivity masses, averaged over each edge's carriers at 300 K", "program": "Our DFT code and BoltzTraP2 26.3.1 (and our DFT code for the ground state's spin–orbit coupling)", "known_error": "We have no test on magnets or on bands as narrow as its electrons', whose masses depend strongly on the functional, and whose real carriers often hop as small polarons."}, "notes": ["A carrier's mass is the harmonic mean over directions.", "The distance to the next band is the least at one k-point, among the states within 0.1 eV of the edge.", "The masses are averaged over magnetic domains.", "Real 4f levels, which are left out, can lie within the gap, and then take the place of a band edge.", "The moments are held in their order, which a real crystal may have lost at 300 K. Another order, even of nearly the same energy, can halve or double a heavy mass.", "Values are capped at 50 mₑ. A heavier mass is only rough, and the interpolation's noise can make it far too light.", "In reality an actinide's 5f bands are much changed by spin–orbit coupling and by correlation, which are left out, so the figures for any edge that is made of them are only a rough guide.", "The remaining notes are on the crystal's structure and ground state.", "Ho is calculated as trivalent, with its 4f electrons held in the core, so their moment and levels are left out. Its PAW file is pslibrary's, regenerated with an added f projector that was set by agreement with VASP.", "A partly filled 5f shell has several states in r²SCAN, and a calculation can end in one that is up to 0.1 eV per atom above the lowest, with another gap and another ranking of the magnetic orders.", "r²SCAN puts the filled 5f levels of plutonium too high and the empty ones too low, so the real gap may be much wider than r²SCAN's.", "r²SCAN+rVV10 can choose the wrong magnetic order, or give one to a crystal that really has none."], "caution": "Some of these results are doubtful; see the notes after them.", "structure": {"cell": {"a": 6.887, "b": 11.985, "c": 8.493, "beta": 106.16}, "sites": [["Cs", "4g", 0, 0.1682, 0], ["Ho", "4h", 0, 0.3334, 0.5], ["Pu", "2c", 0, 0, 0.5], ["S", "4i", 0.2686, 0, 0.3221], ["S", "8j", 0.2246, 0.1656, 0.6778]], "relaxed_in": "r²SCAN+rVV10", "starting_structure": "a calculated one from the Alexandria database"}, "values": {"electron_mass_mₑ": 40, "electron_masses_by_direction_mₑ": {"along a": 20, "along b": 44, "normal to the ab plane": "over 50"}, "electron_density_of_states_mass_mₑ": 15, "effective_density_of_conduction_states_at_300_K_per_cm3": 1.5e+21, "distance_to_the_next_conduction_band_of_its_spin_eV": 0.18, "hole_mass_mₑ": 2.1, "hole_masses_by_direction_mₑ": {"along b": 1.4, "along a": 1.6, "normal to the ab plane": 18}, "hole_density_of_states_mass_mₑ": 2.4, "effective_density_of_valence_states_at_300_K_per_cm3": 9.5e+19, "distance_to_the_next_valence_band_of_its_spin_eV": 0.26}, "ground_state": {"method": "r²SCAN+rVV10", "program": "Our DFT code, and our DFT code for spin–orbit coupling", "energy_above_hull_meV_per_atom": 6, "magnetic_order_without_4f_moments": "antiferromagnetic"}, "notes_on_the_results": {"notes": ["Electrons: 19.7 mₑ along a, 44.4 along b and 410 normal to the ab plane, with a harmonic mean of 39.6. Their density-of-states mass, with all bands and valleys, is 15.4 mₑ. At the edge's own wavevector, the next band of its spin lies 0.27 eV higher. Among the states within 0.1 eV of the edge, that vertical distance falls to about 0.18 eV.", "The gap of these bands, 0.88 eV, is well under HSE06's, 2.15, so their edges may be other states than the real ones, or have other shapes.", "The magnetic cell is twice as large as the crystal's primitive cell. That folds the bands, so the next band can be the same one, brought from another wavevector.", "The remaining notes are on the crystal's structure and ground state.", "The ground state's moments on plutonium are the spins alone, without the orbital moments that spin–orbit coupling brings. The real moments on plutonium, and their order, may be quite different, or they may vanish.", "In its magnetic order, a distortion strains the crystal by up to 0.4% and shifts atoms by up to 0.01 Å, which is averaged out in the structure that is given.", "The earlier builds can't add it with PAW files that hold 4f electrons in the core. The runs started from the ground state's moments, but not from its filling of the f orbitals, and may have ended in another. The two runs' gaps are 0.90 eV with the coupling and 0.96 eV without it, and the gap that is given adds that change to the ground state's own. The run with the coupling was started afresh, and also from the state without it. The starts ended within 0.1 meV per atom of each other, and the first is given. The spins' common axis was held where it started, and another may be lower in energy."]}, "run_times": {"this_property": ["Our DFT code, r²SCAN+rVV10 single point with band energies, 6 runs (22 atoms, 72 k-points, spin-polarised): from 1.9 min (bands at 132 k-points) to 7.3 min (bands at 263 k-points) on 16 vCPUs, summing to 27 min.", "BoltzTraP2, band interpolation and Boltzmann transport (22 atoms, 12 bands, 401 irreducible k-points): 6 s on 4 vCPUs (AMD EPYC).", "Together these used 7.3 vCPU-hours."]}}